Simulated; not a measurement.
{"formula": "Y3Ru3Ge2Si", "space_group": "P-62m", "property": "electric field gradients and quadrupole couplings", "method": {"name": "r²SCAN", "program": "dft", "known_error": "In our tests on 74 crystals, 83 quadrupole couplings of various elements lay typically 10% from the measured ones, and within 25% four times in five, though small ones can be far off."}, "notes": ["The gradients are for atoms at rest. Vzz is the tensor's principal value of largest size. A coupling is the size of eQVzz/h, for the isotope's tabulated quadrupole moment Q (Stone, IAEA, INDC(NDS)-0833, 2021)."], "caution": "Some of these results are doubtful; see the notes after them.", "values": {"sites": {"Y": {"Vzz_1e21_V_per_m2": -1.64, "asymmetry": 0.2}, "Ru": {"Vzz_1e21_V_per_m2": 7.54, "asymmetry": 0.08, "isotope": "101Ru", "quadrupole_coupling_size_MHz": 83.9, "highest_NQR_line_MHz": 25.1}, "Ge": {"Vzz_1e21_V_per_m2": 2.85, "asymmetry": 0.0, "Vzz_axis": "along c", "isotope": "73Ge", "quadrupole_coupling_size_MHz": 13.5, "highest_NQR_line_MHz": 2.25}, "Si": {"Vzz_1e21_V_per_m2": -0.36, "asymmetry": 0.0}}}, "structure": {"cell": {"a": 7.233, "c": 3.582}, "sites": [["Y", "3f", 0.3962, 0, 0], ["Ru", "3g", 0.7636, 0, 0.5], ["Ge", "2d", "1/3", "2/3", 0.5], ["Si", "1a", 0, 0, 0]], "relaxed_in": "r²SCAN", "starting_structure": "a guess, made by putting other elements into another crystal's structure, and relaxing or resizing it with learned potentials"}, "ground_state": {"method": "r²SCAN", "program": "dft", "energy_above_hull_meV_per_atom": 15, "magnetic_order": "none"}, "notes_on_the_results": {"notes": ["By Löwdin's projections, Ge's p orbital along the axis of Vzz holds 0.99 electrons, and the two across it 1.08 each on average. These counts move charge from anions to cations, so they compare only between sites with like neighbours, and to about 0.03 electron. In our tests an imbalance of under 0.2 electron followed the gradient poorly.", "At Y, Ru and Si, a coarser mesh of k-points may change the gradient by up to a quarter, or by 0.04 × 10²¹ V/m² where it is small."]}, "run_times": {"this_property": ["r²SCAN single point with electric field gradients (9 atoms, 3,312 k-points): 19 s on 16 vCPUs (AMD EPYC).", "r²SCAN single point with electric field gradients (9 atoms, 1,458 k-points): 35 s on 4 vCPUs (AMD EPYC).", "r²SCAN single point (9 atoms, 686 k-points): 30 s on 4 vCPUs (AMD EPYC).", "Together these used 9.4 vCPU-minutes."]}}